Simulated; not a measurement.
{"formula": "AgMnSnS4", "space_group": "Imma", "property": "magnetic ordering temperature, exchange couplings and magnons", "method": {"name": "r²SCAN fit to collinear orders' energies, with a classical Monte Carlo", "program": "The DFT code and UppASD 6.0.2", "known_error": "On insulators in our tests, it came within a quarter of the measured ordering temperature for 8 of 17, and was mostly too high."}, "notes": ["The couplings are from the energies of collinear orders, with the relaxed crystal held. 12 runs were made, in cells of up to 28 atoms. The k-meshes have 32 to 72 points.", "The Curie–Weiss temperature is much rougher than an ordering temperature, and can have the wrong sign where couplings compete.", "With the same couplings, quantum spins S would have mean-field and Curie–Weiss temperatures (S + 1)/S times as large as these classical ones.", "For Cr, Mn, Fe and Ni, r²SCAN's couplings are about 1.2 to 2.2 times too strong (judging by Alaei et al., arXiv:2504.15764). Classical spins order too low, which partly hides that in the temperature.", "The values leave out spin–orbit coupling.", "The remaining notes are on the crystal's structure and ground state.", "r²SCAN can choose the wrong magnetic order, or give one to a crystal that really has none."], "caution": "Some of these results are doubtful; see the notes after them.", "values": {"neel_temperature_K": null}, "structure": {"cell": {"a": 7.153, "b": 7.399, "c": 11.099}, "sites": [["Ag", "4e", 0, 0.25, 0.6473], ["Mn", "4c", 0.25, 0.25, 0.25], ["Sn", "4a", 0, 0, 0], ["S", "8h", 0, 0.0335, 0.2354], ["S", "8i", 0.244, 0.25, 0.0084]], "relaxed_in": "r²SCAN", "starting_structure": "a calculated one from the Alexandria database"}, "ground_state": {"method": "r²SCAN", "program": "dft", "energy_above_hull_meV_per_atom": 0, "magnetic_order": "antiferromagnetic"}, "notes_on_the_results": {"notes": ["The fit is too poor for any of the figures below to be given as a value. Such a misfit comes from couplings of more than two spins, from orbitals that are filled differently in different orders, or from longer couplings than could be fitted.", "They are fitted to E = −Σ J e·e over pairs of unit vectors, so a positive J favours parallel spins. There are 4 couplings, out to 7.4 Å, which take in those of longer bonds. Of the couplings, 3 are too small to tell from none, and taken as none. The fit misses the energies by 11 meV per spin, where those energies span 30 meV per spin. The spins are Mn 4.0 μB, by the orders' net moments.", "The chief couplings in meV, each with the first atom's number of such neighbours and how their spins lie: Mn–Mn −3.40 (2 at 3.58 Å, opposed).", "All of one atom's couplings add up to: Mn +6.80 meV. In such a sum each counts as positive where it favours this order. In the model, parallel spins lie 6.8 meV per spin above this order, with the structure held.", "In the model this order is stable against every small turn, so no spiral, canting or other order lies lower.", "In a classical Monte Carlo (UppASD) it orders at 0.87 K, against 26 K in mean field. Its couplings of over a twentieth of the strongest join the spins only into chains. The Monte Carlo's figure then rests on what little holds the order together, and on the shape of the sample that was simulated, so it isn't given as a value. Whether and where the real crystal orders would also depend on quantum fluctuations and on the anisotropy, which is left out. The Curie–Weiss temperature is −26 K.", "Magnons, by UppASD's linear spin-wave theory without anisotropy: their band is 3.4 meV wide, and long waves travel at 1.8 km/s in the fastest direction. The long waves' speed in the slowest direction couldn't be settled.", "The remaining notes are on the crystal's structure and ground state.", "Calculated moments can open a gap as narrow as this crystal's in one that is really a metal, as r²SCAN's do in TaSe₂, though a real gap may also be wider."]}, "run_times": {"this_property": ["r²SCAN single point, 11 runs (spin-polarised): from 12 s (14 atoms, 72 k-points) to 30 s (28 atoms, 32 k-points) on 16 vCPUs (AMD EPYC), summing to 3.7 min.", "r²SCAN single point (14 atoms, 72 k-points, spin-polarised): 16 s on 4 vCPUs (AMD EPYC).", "UppASD, classical Heisenberg Monte Carlo temperature scan with the model's ground state and spin waves (2 spins and 2 couplings per cell, supercells of some thousands of spins): 35 s on 16 vCPUs (AMD EPYC).", "Together these used 69 vCPU-minutes."]}}